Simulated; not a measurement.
{"formula": "Tl2Ni2O5", "space_group": "P4/mmm", "property": "orbital make-up of the electronic states", "method": {"name": "r²SCAN+U (U = 2.4 eV on Ni), with Löwdin's projections of the states", "program": "our DFT code", "known_error": "In our tests on eleven compounds of Cr to Ni, VASP's U, which acts on other orbitals than our DFT code's, gave the d states 1 to 9 points more of the valence edge, in one made the lowest empty state another band's, and moved the d states' centre up by up to 0.4 eV and the anion's p down by up to 0.6 in the five where those were compared, while another choice of orbitals often changes a share by 10 to 60% of itself."}, "notes": ["Our DFT code projects the states on free atoms' orbitals, made orthogonal by Löwdin's method, and our own script averages over energy, so counts and shares are approximate.", "A shell's centre is the mean energy of the middle 80% of its filled states, over all its element's atoms, and its marks are the means around their 10% and 90% points. Its count includes its share of the bonds, so a formally empty shell has one too.", "What a shell has below the lowest energy that is counted, as in the 2s bands of N, O and F, is left out, so its count can be short.", "Energies are from the Fermi level, and states are counted down to −12 eV, or −17 for Tl 6s. A shell may have gaps between its marks, so its centre is a mean and needn't be a level. Weight in a distant band can pull a mark far out, and the centre too.", "The U lowers the filled states of the shell that it acts on and raises the empty ones, so these figures depend on its size.", "Densities of states are of both spins, and are converged to about 5%, except beside narrow peaks and in dips. Those at the Fermi level are averaged over about 0.1 eV, so beside a steep edge they take in its tail.", "The rest of the states lies in shells that aren't named, such as most elements' outer s, or in no orbital, as between the atoms. Most metals' empty p shells aren't projected on, so their neighbours' counts and shares take in part of that weight.", "These states are calculated without spin–orbit coupling, which would split Tl 6p.", "The remaining notes are on the crystal's structure and ground state.", "r²SCAN+U can choose the wrong magnetic order, or give one to a crystal that really has none."], "caution": "The crystal's structure or ground state is in some doubt; see the notes after the results.", "structure": {"cell": {"a": 3.777, "c": 7.635}, "sites": [["Tl", "1a", 0, 0, 0], ["Tl", "1b", 0, 0, 0.5], ["Ni", "2h", 0.5, 0.5, 0.2578], ["O", "1c", 0.5, 0.5, 0], ["O", "4i", 0, 0.5, 0.3095]], "relaxed_in": "r²SCAN+U (U = 2.4 eV on Ni)", "starting_structure": "a calculated one from the Open Quantum Materials Database"}, "values": {"filled_shells": {"Tl 6s": {"electrons_per_atom": 1.2, "centre_eV": -4.58, "lower_mark_eV": -6.7, "upper_mark_eV": -1.0}, "Tl 6p": {"electrons_per_atom": 0.7, "centre_eV": -3.65, "lower_mark_eV": -5.9, "upper_mark_eV": -1.3}, "Ni 3d": {"electrons_per_atom": 8.1, "centre_eV": -3.47, "lower_mark_eV": -5.9, "upper_mark_eV": -1.3}, "O 2p": {"electrons_per_atom": 5.0, "centre_eV": -3.02, "lower_mark_eV": -6.0, "upper_mark_eV": -0.7}}, "states_at_the_fermi_level_per_eV_per_atom": 0.29, "mean_states_per_eV_per_atom_in_ranges_from_the_fermi_level": {"−1.5 to 0 eV": 0.77, "−0.3 to 0 eV": 0.3, "0 to 0.3 eV": 0.26, "0 to 1.5 eV": 0.14}, "shares_at_the_fermi_level_percent": {"O 2p": 59, "Tl 6s": 20, "Ni 3d": 15, "Tl 6p": 2, "the rest": 3}, "states_at_the_fermi_level_per_eV_per_atom_of_its_element": {"Tl 6s": 0.26, "Tl 6p": 0.031, "Ni 3d": 0.2, "O 2p": 0.31}}, "ground_state": {"method": "r²SCAN+U", "program": "our DFT code", "energy_above_hull_meV_per_atom": 255, "magnetic_order": "antiferromagnetic"}, "notes_on_the_results": {"notes": ["Within 1.5 eV of the Fermi level the density of states, per eV and atom and averaged over about 0.1 eV, is highest (1.54) at −1.25 eV. It stays above half of that from −2.33 to −1.02 eV, which reaches beyond those 1.5 eV. Within 1.5 eV of the Fermi level it is lowest (0.058) at +1.10 eV.", "The remaining notes are on the crystal's structure and ground state.", "The electrons with a U may settle in several states, and this is the lowest that a search found in this cell.", "The crystal comes out as a metal with its U, which suits insulators: a U favours moments, and an order of charges or orbitals that would open a gap can be missed."]}, "run_times": {"this_property": ["Our DFT code, r²SCAN+U single point with density of states (9 atoms, 500 k-points, 2,601-point k-mesh for the density of states, spin-polarised): 49 s on 16 vCPUs (Intel Xeon)."]}}